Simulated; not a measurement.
{"formula": "SnNb3(PO4)6", "space_group": "R3", "property": "relaxed structure and formation energy", "method": {"name": "r²SCAN", "program": "dft", "known_error": "On oxides and halides in our tests, it missed measured formation enthalpies by 0.07 eV per atom and volumes by 1% on average. Its competing phases and elements may have used any of our builds. Put on one zero, their energies agreed within 0.13 meV per atom in nine of ten, but about one magnetic run in fifty ended in another state."}, "notes": ["The values with spin–orbit coupling rest on a further run, with no atom moved and the spins started along c. All the others leave it out.", "The hull is built from a list of measured and predicted phases of these elements, in the same method. Most of those were relaxed by a learned potential and then loosely by DFT, which in a few left the potential's cell as it was.", "In our tests the cohesive energies of 22 transition metals missed by 0.4 eV per atom on average, and a compound carries its elements' errors in proportion.", "A label such as Nb1 counts that element's sites, in the structure's order.", "Our list of phases has no other structure of this formula, so none was compared.", "r²SCAN can choose the wrong magnetic order, or give one to a crystal that really has none."], "caution": "Some of these results are doubtful; see the notes after them.", "values": {"formation_energy_eV_per_atom": -2.517, "energy_above_hull_meV_per_atom": 0, "cohesive_energy_eV_per_atom": 5.78, "band_gap_eV": 0.17, "gap_is_direct": false, "least_direct_gap_eV": 0.19, "density_g_per_cm3": 3.31, "volume_Å3_per_atom": 14.28, "magnetic_order": "ferromagnetic", "kind_of_order_is_decided_in_this_method": true, "net_moment_μB_per_formula_unit": 1.0, "formation_energy_with_spin_orbit_eV_per_atom": -2.516, "band_gap_with_spin_orbit_eV": 0.17, "dimensions_of_bonding": 3, "is_polar": true, "nearest_neighbours_Å": {"P–O": 1.51, "Nb–O": 1.95, "Sn–O": 2.02}, "neighbours": {"Sn": "6 O (3 at 2.02 and 3 at 2.03 Å) [SnO₆ octahedron]", "Nb1 and Nb2": "6 O at 1.95 to 1.98 Å [NbO₆ octahedron]", "Nb3": "6 O (3 at 2.01 and 3 at 2.03 Å) [NbO₆ octahedron, angles 86 to 93°]", "P1 and P2": "4 O at 1.51 to 1.55 Å", "O1, O2, O3, O5, O6 and O7": "1 P at 1.52 to 1.55 Å and 1 Nb at 1.95 to 2.03 Å (P–O–Nb 150 to 161°)", "O4 and O8": "1 P at 1.51 to 1.52 Å and 1 Sn at 2.02 to 2.03 Å (P–O–Sn 145 to 146°)"}, "lowest_mixture_of_other_formulas": [{"formula": "Nb2(PO4)3", "space_group": "R-3c", "share_of_atoms": 0.5, "formation_energy_eV_per_atom": -2.595, "structure_is_from": "the Materials Project"}, {"formula": "SnNb(PO4)3", "space_group": "R3c", "share_of_atoms": 0.5, "formation_energy_eV_per_atom": -2.432, "structure_is_from": "the Materials Project"}], "energy_above_that_mixture_meV_per_atom": -3}, "structure": {"cell": {"a": 8.706, "c": 22.192}, "sites": [["Sn", "3a", 0, 0, -0.0005], ["Nb", "3a", 0, 0, 0.216], ["Nb", "3a", 0, 0, 0.4991], ["Nb", "3a", 0, 0, 0.7143], ["P", "9b", 0.0049, 0.2839, 0.1056], ["P", "9b", 0.0022, 0.7153, 0.6076], ["O", "9b", 0.0101, 0.8211, 0.5512], ["O", "9b", 0.0092, 0.819, 0.2651], ["O", "9b", 0.0484, 0.2138, 0.7636], ["O", "9b", 0.0589, 0.2152, 0.0513], ["O", "9b", 0.1546, 0.4757, 0.1162], ["O", "9b", 0.158, 0.4789, 0.8291], ["O", "9b", 0.1637, 0.707, 0.3297], ["O", "9b", 0.1773, 0.7184, 0.6123]], "relaxed_in": "r²SCAN", "before_relaxation": {"source": "a guess, made by putting other elements into another crystal's structure, and relaxing or resizing it with learned potentials", "space_group": "R3", "cell": {"a": 8.687, "c": 22.373}, "sites": [["Sn", "3a", 0, 0, 0], ["Nb", "3a", 0, 0, 0.2158], ["Nb", "3a", 0, 0, 0.4992], ["Nb", "3a", 0, 0, 0.7143], ["P", "9b", 0.0015, 0.2816, 0.106], ["P", "9b", 0.0022, 0.7178, 0.607], ["O", "9b", 0.0179, 0.8266, 0.5512], ["O", "9b", 0.0217, 0.8255, 0.2645], ["O", "9b", 0.0421, 0.2068, 0.7622], ["O", "9b", 0.0522, 0.2137, 0.0513], ["O", "9b", 0.1544, 0.4714, 0.1175], ["O", "9b", 0.1662, 0.4712, 0.8282], ["O", "9b", 0.1696, 0.7041, 0.3283], ["O", "9b", 0.1727, 0.7122, 0.6132]]}}, "notes_on_the_results": {"notes": ["A learned potential took the relaxation's first steps, and DFT finished it. Its relaxation looked for no distortion of lower symmetry, except any that an order of spins or orbitals brings. A separate calculation of its harmonic phonons, in the same method, gave an imaginary mode. That may mean that the crystal would distort at 0 K, but in a metal or a magnet it can also be only an error of that calculation. These values are for the structure as given.", "Through its 6 O, Sn shares corners with 6 P. Through its 6 O, each Nb shares corners with 6 P. Through its 4 O, each P shares corners with 1 Sn and 3 Nb.", "The formation energy is relative to grey Sn, bcc Nb, black P (measured enthalpies usually start from red P or else from white P, which lies higher) and O₂ molecules.", "The relaxed crystal is itself among the listed phases, one built by analogy with a form of Nb₃SbP₆O₂₄.", "The band gap is indirect, from a point near k = (0.22, 0.17, 0.06) to a point near k = (0.37, −0.27, 0.5). At their nearest, the two edges' k-points lie 0.16 Å⁻¹ apart. Both edges of the gap belong to the majority spin. The least direct gap within one spin lies at a point near k = (0.34, −0.2, 0.17). Here k is in the reciprocal axes of the conventional cell.", "Spin–orbit coupling changes the gap by at most a third, and on average narrows the direct gaps by under a third of the least one, so the bands are taken not to be inverted by it.", "Without a U, the gap in r²SCAN of a compound with moments on an open d shell can be several times too narrow."]}, "run_times": {"relaxation_and_ground_state": ["The learned potential PET-MAD, first guess at the structure, which DFT may not use (34 atoms): 18 s on 4 vCPUs (AMD EPYC).", "r²SCAN single point, 11 runs: from 12 s (34 atoms, 3×3×3 k-mesh, spin-polarised, light settings) to 3.2 min (136 atoms, 16 k-points, spin-polarised, light settings) on 16 vCPUs (AMD EPYC), summing to 8.1 min.", "r²SCAN single point (34 atoms, 3×3×3 k-mesh, light settings): 20 s on 4 vCPUs (AMD EPYC).", "r²SCAN relaxation, 3 runs (34 atoms): from 28 s (98 k-points, 3 steps) to 2.1 min (98 k-points, spin-polarised, 10 steps) on 16 vCPUs (AMD EPYC), summing to 3.1 min.", "r²SCAN single point with band energies, 4 runs (34 atoms, spin-polarised): from 25 s (3×3×3 k-mesh, bands at 15 k-points) to 73 s (98 k-points, bands at 43 k-points) on 16 vCPUs (AMD EPYC), summing to 3.7 min.", "r²SCAN+SOC single point with band energies, 2 runs (34 atoms, 3×3×3 k-mesh): 4.0 min (bands at 15 k-points) and 60 min (with a search for the band edges over many further k-points) on 16 vCPUs (AMD EPYC).", "r²SCAN single point (34 atoms, 98 k-points, spin-polarised): 51 s on 16 vCPUs (Intel Xeon).", "Together these used 21 vCPU-hours."]}}